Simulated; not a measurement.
{"formula": "La2NiGa12", "space_group": "P4/nbm", "property": "surface energy and work function", "of": {"face": "(1 0 2)", "termination": "2 Ga, with Ga at 0.16 Å beneath it as cut"}, "method": {"name": "r²SCAN on a slab", "program": "dft"}, "notes": ["The slab is bare and stoichiometric. A learned potential (PET-OMat) chose its cut and starting positions, from which r²SCAN relaxed it."], "caution": "Some of these results are doubtful; see the notes after them.", "values": {"surface_energy_J_per_m2": null, "work_function_eV": null}, "structure": {"origin_choice": 2, "cell": {"a": 6.066, "c": 15.443}, "sites": [["La", "4h", 0.75, 0.25, 0.2427], ["Ni", "2c", 0.75, 0.25, 0], ["Ga", "4g", 0.25, 0.25, 0.1795], ["Ga", "4g", 0.25, 0.25, 0.3394], ["Ga", "8m", 0.0003, 0.9997, 0.0823], ["Ga", "8m", 0.0643, 0.9357, 0.5724]], "relaxed_in": "r²SCAN", "starting_structure": "a measured one from the Crystallography Open Database", "slab": {"atoms": 90, "thickness_A": 14.3, "surface_cell": {"a": 6.07, "b": 19.64, "gamma": 90.0}}}, "ground_state": {"method": "r²SCAN", "program": "dft", "energy_above_hull_meV_per_atom": 2, "magnetic_order": "none"}, "notes_on_the_results": {"notes": ["More than 3.5 Å below the face, neighbouring atoms move 1.6 Å against each other as the slab relaxes, so it may no longer be a piece of this crystal. So its figures are unreliable, and none is given as a value.", "The cut breaks 21.8 Ga–Ga (2.49 to 3.19 Å), 11.8 La–Ga (3.19 to 3.38 Å) and 3.4 Ni–Ga (2.49 to 2.50 Å) bonds per nm², for the two new faces together."], "on_the_method": {"known_error": "None applies, since it gives no value."}}, "run_times": {"this_property": ["The learned potential PET-OMat, first guess at the structure, which DFT may not use (30 atoms): 12 s on 4 vCPUs (Intel Xeon).", "The learned potential PET-OMat, screening and relaxations of candidate slabs, 5 runs: from 90 s (at most 112 atoms, 1 face) to 5.1 min (at most 153 atoms, 5 faces) on 16 vCPUs, summing to 14 min.", "r²SCAN relaxation in a fixed cell, 6 runs (cell with vacuum): from 74 s (30 atoms, 36 k-points, 12 steps) to 13 min (90 atoms, 12 k-points, 16 steps) on 16 vCPUs (AMD EPYC), summing to 28 min.", "r²SCAN single point, 9 runs: from 23 s (30 atoms, 405 k-points) to 3.6 min (90 atoms, 27 k-points, cell with vacuum) on 16 vCPUs (AMD EPYC), summing to 16 min.", "Together these used 16 vCPU-hours.", "These runs were for 6 cuts of its faces together."]}}